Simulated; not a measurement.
{"formula": "Li3CmSe3", "space_group": "R-3", "property": "electric field gradients and quadrupole couplings", "method": {"name": "r²SCAN", "program": "dft", "known_error": "In our tests on 74 crystals, none a known magnet or with a U, 83 quadrupole couplings lay typically 10% from the measured ones, but small ones can be far off, and in four salts with nearly degenerate d orbitals Fe's Mössbauer splittings were mostly 1.6 to 3 times too large."}, "notes": ["The gradients are for atoms at rest. Vzz is the tensor's principal value of largest size. A coupling is the size of eQVzz/h, for the isotope's tabulated quadrupole moment Q (Stone, IAEA, INDC(NDS)-0833, 2021).", "Spin–orbit coupling is left out, which can move the gradients at and beside Cm. In our tests it moved some heavy elements' by next to nothing, and Bi's in Bi₂Se₃ by over half.", "The gradients are those of the magnetic state, whose order, uneven filling of the orbitals or slight distortion can give a site a gradient or an asymmetry that the structure's symmetry forbids. Where it makes a site's atoms differ, the largest is given. An NQR line leaves out the hyperfine field of that order, which would split it.", "The remaining notes are on the crystal's structure and ground state.", "Nearly all the compounds of Cm from which the hull is built are copies of like elements' compounds, so a missing competing phase is likelier than usual.", "The gap in r²SCAN is typically 20 to 30% too narrow, by our tests.", "With spin–orbit coupling a gap in r²SCAN is usually too narrow, so it needn't be nearer the real one than the gap without.", "r²SCAN can choose the wrong magnetic order, or give one to a crystal that really has none."], "values": {"sites": {"Li": {"Vzz_1e21_V_per_m2": -0.029, "asymmetry": 0.35, "Vzz_axis": "at 32° to its shortest bond (to Se)", "isotope": "7Li", "quadrupole_coupling_size_MHz": 0.028, "highest_NQR_line_MHz": 0.014}, "Cm": {"Vzz_1e21_V_per_m2": null}, "Se": {"Vzz_1e21_V_per_m2": 3.04, "asymmetry": 0.54}}}, "structure": {"cell": {"a": 7.365, "c": 20.46}, "sites": [["Li", "18f", 0.0088, 0.3091, 0.122], ["Cm", "6c", 0, 0, 0.3338], ["Se", "18f", 0.0039, 0.3613, 0.9159]], "relaxed_in": "r²SCAN", "starting_structure": "a guess, made by putting other elements into another crystal's structure, with its cell estimated from like compounds, by learned potentials and a fit to DFT's volumes"}, "ground_state": {"method": "r²SCAN", "program": "dft", "energy_above_hull_meV_per_atom": 15, "magnetic_order": "antiferromagnetic"}, "notes_on_the_results": {"notes": ["In 10²¹ V/m², Vzz comes out as −4.47 (asymmetry 0.00) at Cm. That isn't given as a value, since the f shell may be partly filled, and this calculation can't be relied on for which of its orbitals are filled."]}, "run_times": {"this_property": ["r²SCAN single point with electric field gradients (14 atoms, 5×5×5 k-mesh, spin-polarised): 39 s on 16 vCPUs (Intel Xeon)."]}}